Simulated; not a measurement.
{"formula": "SnP7", "space_group": "P2_1/c", "property": "band gap under pressure", "method": {"name": "r²SCAN, from cells of slightly less and more volume with the shape and atoms relaxed, at 0 K", "program": "dft", "known_error": "In our tests of r²SCAN on nine mostly stiff crystals without moments, the gap's dE/d ln V was on average 1.0 eV from the measured one and its dE/dP 7 meV per GPa, though a soft crystal's error per GPa can be many times that."}, "notes": ["The slopes leave out spin–orbit coupling, which can change them."], "structure": {"cell": {"a": 9.748, "b": 6.763, "c": 12.734, "beta": 122.23}, "sites": [["Sn", "4e", 0.1815, 0.031, 0.4214], ["P", "4e", 0.0414, 0.0901, 0.8202], ["P", "4e", 0.0532, 0.0876, 0.0866], ["P", "4e", 0.2673, 0.5813, 0.4038], ["P", "4e", 0.2932, 0.5581, 0.6882], ["P", "4e", 0.3619, 0.0701, 0.801], ["P", "4e", 0.3988, 0.0803, 0.0878], ["P", "4e", 0.4052, 0.1147, 0.3617]], "relaxed_in": "r²SCAN", "starting_structure": "a guess, made by putting other elements into another crystal's structure, and relaxing or resizing it with learned potentials"}, "values": {"gap_slope_with_pressure_meV_per_GPa": -67.2, "gap_slope_with_log_volume_eV": 1.94, "least_direct_gap_slope_with_log_volume_eV": 2.66, "hydrostatic_bulk_modulus_GPa": 29.0}, "ground_state": {"method": "r²SCAN", "program": "dft", "energy_above_hull_meV_per_atom": 27, "band_gap_eV": 0.71, "band_gap_with_spin_orbit_eV": 0.71, "magnetic_order": "none"}, "notes_on_the_results": {"notes": ["With 2% less and more volume (steps of 0.02 in ln V), and the shape and atoms relaxed, the pressure changes by +0.61 and −0.55 GPa, which is a bulk modulus of 29.0 GPa. Each 1% of volume changes a by 0.15%, b by 0.45% and c by 0.34%, and the angles too.", "The r²SCAN gap changes by −39 meV when squeezed and by +38 meV when stretched, so dE/d ln V is 1.94 eV and dE/dP is −67.2 meV per GPa.", "The least direct gap changes by −54 meV when squeezed and by +52 meV when stretched, so its dE/d ln V is 2.66 eV and its dE/dP is −91.8 meV per GPa.", "The remaining notes are on the crystal's structure and ground state.", "At its size, the gap in r²SCAN is typically 20 to 40% too narrow, by our tests, and can be under half the real one."]}, "run_times": {"this_property": ["r²SCAN relaxation in a fixed cell, 9 runs (32 atoms, 60 k-points): from 24 s (3 steps) to 55 s (6 steps) on 16 vCPUs (AMD EPYC), summing to 5.3 min.", "r²SCAN single point with band energies, 3 runs (32 atoms, 36 k-points, bands at 28 k-points): 15 to 19 s each on 16 vCPUs (AMD EPYC), summing to 52 s.", "Together these used 99 vCPU-minutes."]}}